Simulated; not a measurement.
{"formula": "C7H12Cl3CuNO", "space_group": "P-1", "property": "orbital make-up of the electronic states", "method": {"name": "r²SCAN+rVV10, with Löwdin's projections of the states", "program": "our DFT code", "known_error": "In our tests on 61 crystals, our DFT code and VASP agreed within 0.05 eV on a centre and 1 point on a share nine times in ten, but another choice of orbitals often changes a share by 10 to 60% of itself, and typically moves a centre by 0.1 eV, or by 0.3 for an early metal's d and 0.7 for a metal's p."}, "notes": ["Our DFT code projects the states on free atoms' orbitals, made orthogonal by Löwdin's method, and our own script averages over energy, so counts and shares are approximate.", "A shell's centre is the mean energy of the middle 80% of its filled states, over all its element's atoms, and its marks are the means around their 10% and 90% points. Its count includes its share of the bonds, so a formally empty shell has one too.", "Energies are from the valence-band top, and states are counted down to −12 eV. A shell may have gaps between its marks, so its centre is a mean and needn't be a level. Weight in a distant band can pull a mark far out, and the centre too.", "The shares of the highest filled and the lowest empty state are means over any states that are degenerate with them. Those within 0.3 eV can differ, since a flatter band nearby can outweigh that state.", "The rest of the states lies in shells that aren't named, such as most elements' outer s, or in no orbital, as between the atoms. Most metals' empty p shells aren't projected on, so their neighbours' counts and shares take in part of that weight.", "The remaining notes are on the crystal's structure and ground state.", "r²SCAN binds monovalent Cu in oxides too weakly against divalent Cu and the metal, by about 0.1 eV for each Cu atom in our test against measurement. So it makes Cu₂O unstable against CuO and Cu, though the real one is stable. r²SCAN binds monovalent Cu in halides too weakly against divalent Cu and the metal, by 0.3 to 0.5 eV for each Cu atom in our tests against measurement. So it makes the real CuCl, CuBr and CuI unstable, and halides with less Cu too stable.", "Without a U, the gap in r²SCAN+rVV10 of a compound with moments on an open d shell can be several times too narrow.", "r²SCAN+rVV10 can choose the wrong magnetic order, or give one to a crystal that really has none."], "caution": "Some of these results are doubtful; see the notes after them.", "values": {"filled_shells": {"N 2p": {"electrons_per_atom": 3.4, "centre_eV": -6.77, "lower_mark_eV": -10.9, "upper_mark_eV": -2.5}, "H 1s": {"electrons_per_atom": 0.6, "centre_eV": -5.55, "lower_mark_eV": -9.5, "upper_mark_eV": -3.1}, "Cu 3d": {"electrons_per_atom": 9.3, "centre_eV": -1.86, "lower_mark_eV": -3.5, "upper_mark_eV": -0.3}, "C 2p": {"electrons_per_atom": 2.8, "centre_eV": -4.86, "lower_mark_eV": -8.8, "upper_mark_eV": -1.7}, "O 2p": {"electrons_per_atom": 5.0, "centre_eV": -5.24, "lower_mark_eV": -8.3, "upper_mark_eV": -1.9}, "Cl 3p": {"electrons_per_atom": 5.6, "centre_eV": -1.65, "lower_mark_eV": -3.4, "upper_mark_eV": -0.4}}, "shares_within_0.3_eV_of_the_valence_band_top_percent": {"Cl 3p": 52, "Cu 3d": 40, "O 2p": 4, "C 2p": 1, "the rest": 2}, "shares_within_0.3_eV_of_the_conduction_band_bottom_percent": {"Cu 3d": 56, "Cl 3p": 33, "O 2p": 7, "H 1s": 1, "the rest": 3}, "shares_of_the_highest_filled_state_percent": {"Cl 3p": 61, "Cu 3d": 27, "O 2p": 9, "the rest": 2}, "shares_of_the_lowest_empty_state_percent": {"Cu 3d": 56, "Cl 3p": 32, "O 2p": 7, "H 1s": 1, "the rest": 4}}, "structure": {"cell": {"a": 8.521, "b": 8.73, "c": 8.755, "alpha": 60.28, "beta": 87.5, "gamma": 74.07}, "sites": [["N", "2i", 0.2244, 0.4269, 0.388], ["H", "2i", 0.0019, 0.9373, 0.1481], ["H", "2i", 0.0591, 0.7262, 0.6561], ["H", "2i", 0.0893, 0.9633, 0.7238], ["H", "2i", 0.0979, 0.8591, 0.3593], ["H", "2i", 0.0992, 0.328, 0.2054], ["H", "2i", 0.13, 0.1041, 0.392], ["H", "2i", 0.1633, 0.2335, 0.8728], ["H", "2i", 0.2454, 0.4765, 0.2571], ["H", "2i", 0.3218, 0.4618, 0.7307], ["H", "2i", 0.3568, 0.5833, 0.4062], ["H", "2i", 0.433, 0.0111, 0.1571], ["H", "2i", 0.4369, 0.0043, 0.3403], ["Cu", "2i", 0.4237, 0.7546, 0.873], ["C", "2i", 0.0204, 0.0923, 0.7182], ["C", "2i", 0.0734, 0.2512, 0.3416], ["C", "2i", 0.1141, 0.2304, 0.6368], ["C", "2i", 0.1382, 0.3038, 0.4576], ["C", "2i", 0.1807, 0.289, 0.7337], ["C", "2i", 0.27, 0.4158, 0.656], ["C", "2i", 0.2909, 0.4836, 0.4801], ["O", "2i", 0.4305, 0.0859, 0.212], ["Cl", "2i", 0.2891, 0.5382, 0.9879], ["Cl", "2i", 0.359, 0.8338, 0.083], ["Cl", "2i", 0.3871, 0.802, 0.5945]], "relaxed_in": "r²SCAN+rVV10", "starting_structure": "a measured one from the Crystallography Open Database"}, "ground_state": {"method": "r²SCAN+rVV10", "program": "our DFT code", "energy_above_hull_meV_per_atom": 101, "magnetic_order": "antiferromagnetic"}, "notes_on_the_results": {"notes": ["What a shell has below the lowest energy that is counted, as in the 2s bands of N, O and F, is left out, so its count can be short. That limit may run through a band here, so the marks and centres of N 2p may depend on it."]}, "run_times": {"this_property": ["Our DFT code, r²SCAN+rVV10 single point with density of states (100 atoms, 36 k-points, 210-point k-mesh for the density of states, spin-polarised): 9.4 min on 16 vCPUs (AMD EPYC)."]}}